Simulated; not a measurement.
{"formula": "Mg3TiZn8", "space_group": "P3m1", "property": "plasma frequency and Fermi velocity", "method": {"name": "r²SCAN", "program": "The DFT code and BoltzTraP2 26.3.1", "known_error": "In our tests on 28 metals, its plasma frequencies missed the measured ones by 13% in the median and were mostly too high, most of all in the magnets Fe and FeSn, at 1.7 and 2.6 times the measured."}, "notes": ["BoltzTraP2 interpolated the bands from 3349 irreducible k-points. The sums over the Fermi surface are at 300 K, without spin–orbit coupling. The plasma frequency is Drude's, unscreened. All electrons are taken to have one mean free path λ, which isn't calculated. Correlations that make electrons heavier are left out.", "These are the figures of the magnetic order that is given, and can change much with that order.", "The remaining notes are on the crystal's structure and ground state.", "r²SCAN can give a metal moments that are too large, or that the real one lacks, and can choose the wrong order."], "caution": "The crystal's structure or ground state is in some doubt; see the notes after the results.", "values": {"plasma_frequency_eV": 2.63, "rms_fermi_velocity_1e5_m_per_s": 3.38, "resistivity_times_mean_free_path_1e-16_ohm_m2": 26.2, "lowest_plasma_frequency_eV": 2.04, "highest_plasma_frequency_eV": 2.88, "resistivity_times_mean_free_path_along_best_axis_1e-16_ohm_m2": 22.3, "resistivity_times_mean_free_path_along_worst_axis_1e-16_ohm_m2": 40.6}, "structure": {"cell": {"a": 5.106, "c": 8.347}, "sites": [["Mg", "1a", 0, 0, 0], ["Mg", "1a", 0, 0, 0.3814], ["Mg", "1b", "1/3", "2/3", 0.5142], ["Ti", "1b", "1/3", "2/3", 0.8853], ["Zn", "1c", "2/3", "1/3", 0.4364], ["Zn", "1c", "2/3", "1/3", 0.9398], ["Zn", "3d", 0.4959, 0.5041, 0.1881], ["Zn", "3d", 0.836, 0.164, 0.6947]], "relaxed_in": "r²SCAN", "starting_structure": "a calculated one, made by putting other elements into a structure from the Materials Project or the Crystallography Open Database and relaxing it with the learned potential PET-OMat"}, "ground_state": {"method": "r²SCAN", "program": "dft", "energy_above_hull_meV_per_atom": 32, "magnetic_order": "antiferromagnetic"}, "notes_on_the_results": {"notes": ["The plasma frequency is 2.88 eV in the ab plane and 2.04 along c, with a root mean square of 2.63. On their own k-mesh, these sums have 0.36 states per eV and atom at the Fermi level.", "The resistivity times λ is 22.3 × 10⁻¹⁶ Ω m² in the ab plane and 40.6 along c, with a harmonic mean of 26.2.", "The remaining notes are on the crystal's structure and ground state.", "In its magnetic order, a distortion strains the crystal by up to 0.4% and shifts atoms by up to 0.01 Å, which is averaged out in the structure that is given."]}, "run_times": {"this_property": ["r²SCAN single point with band energies, 14 runs (24 atoms, 240 k-points, spin-polarised): from 2.0 min (bands at 60 k-points) to 9.0 min (bands at 669 k-points) on 16 vCPUs (AMD EPYC), summing to 75 min.", "BoltzTraP2, band interpolation and Boltzmann transport, 4 runs (24 atoms, 18 bands): from 4 s (60 irreducible k-points) to 13 s (1,226 irreducible k-points) on 4 vCPUs (AMD EPYC), summing to 29 s.", "BoltzTraP2, band interpolation and Boltzmann transport (24 atoms, 18 bands, 3,349 irreducible k-points): 31 s on 32 vCPUs (AMD EPYC).", "Together these used 20 vCPU-hours."]}}